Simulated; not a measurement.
{"material": "amorphous SiO₂/largely crystalline HfO₂ with an oxide layer of 75% Ta and 25% Y", "family": "dipole layers between amorphous silica and largely crystalline hafnia", "design": {"dopant": "Ta", "codopant": "Y", "share": 25}, "added_cations_1e14_per_cm2": {"Ta": 5.44, "Y": 1.81}, "method": "Learned potentials made this structure. NEP89 quenched the two films, and PET-MAD relaxed them, and then, with every mass set to 25 u, melted the middle of the stack at 5000 K, held it at 3200 K for 4.5 ps, cooled it to 1400 K in 9 ps and then to 100 K, and relaxed it. r²SCAN at 500 eV (PAW, Γ point, dipole correction) then relaxed it for up to 12 steps, towards 0.12 eV/Å. Atoms tagged 0 stayed where the potentials put them, and those tagged 2 moved as one body. The undoped stacks' and crystalline oxides' values were calculated beforehand in the DFT code, with the same PAW files. A threshold shift is the vacuum step of a blank, which is the same stack with a layer of HfO₂, less this stack's.", "check_against_measurements": "This method missed its check: for six elements, differences between mean shifts were 0.32 V off, where 0.25 was allowed and predicting no change gives 0.44. That supports a large change's direction, and not its size. The other quantities are unchecked. Measured with Y alone, in other stacks: −0.14 V for 0.1 nm of its oxide, and −0.22 V for 0.7 nm (Zheng et al., IEEE Transactions on Electron Devices, 2022).", "limits": "There is no silicon channel, gate metal or fixed charge, and the layer was put at the interface by hand. The potentials have no explicit long-range electrostatics. PET-MAD's energies favour large dipoles more than r²SCAN's do, so it probably exaggerates differences between layers. The slab's free faces can set its gap. The melt's height is fixed by an assumed volume for each oxide, which the added thickness mostly repeats.", "note": "This is one small glass. Its step scatters from glass to glass by 0.6 to 1.2 V, depending on the layer, so only the mean of many is a prediction. A state's shares are as the DFT code divides it among the atoms, and another division would give other shares.", "zero_of_the_shifts": "The blank only adds HfO₂ to HfO₂, which should shift nothing, yet its vacuum step lies 0.26 ± 0.05 V from that of the stack with no layer, for an unknown cause. So the zero of these shifts is unsure by about that much, and those from the blank were mostly more negative than the measured ones. This layer's mean shift is negative from the blank and positive from the stack with no layer, so the calculation doesn't show which way it moves a threshold.", "threshold_shift_of_all_cells_V": {"mean": -0.207, "standard_error": 0.069, "cells": 126, "mean_from_the_stack_with_no_layer": 0.056}, "r2SCAN": {"vacuum_step_hafnia_less_silica_eV": -1.268, "slab_gap_eV": 3.838, "highest_filled_state_shares": {"O": 0.96, "Si": 0.0, "Hf": 0.04, "Ta": 0.0, "Y": 0.0}, "lowest_empty_state_shares": {"O": 0.35, "Si": 0.0, "Hf": 0.1, "Ta": 0.54, "Y": 0.0}, "threshold_shift_V": 0.52, "largest_force_left_eV_per_angstrom": 0.081, "dopants": {"Ta": {"effective_coordination_number": 5.06, "oxygen_bond_angstrom": 1.928, "share_of_its_oxygens_on_Si": 0.31, "share_of_its_oxygens_on_Hf": 0.54}, "Y": {"effective_coordination_number": 5.57, "oxygen_bond_angstrom": 2.291, "share_of_its_oxygens_on_Si": 0.17, "share_of_its_oxygens_on_Hf": 0.92}}, "Si_O_Si_bridges": 41, "oxygens_on_one_Si": 14, "O_O_bonds": 0}, "structure_from_the_learned_potentials": {"cell_angstrom": [10.5, 10.5, 29.0], "elements": "O Si Si O Si Si O O O O O O O O Si Si O Si O O Si O Si O O O O O O O O O Si Si Si Si O Si O O O O O O O O O Si Si Si O O Si O Si Si Si O O Si O Si O O O O O O O O Si O O O O Hf O Hf Hf O O Hf O O Hf O O O O O O O O O Hf O O O O Hf Hf O Hf Hf Hf O O Hf O Hf O O Hf Hf Hf O Hf O Hf Hf O Hf O O O O O O O O O O O O Hf O O Hf O O Hf Hf O O O O O Ta O O O O O O O O O Ta O O O Ta Ta O O O Ta Y Ta Y", "tags": "00111101010010011110101010000111100000111001111110000100010111100000100121211221211121122222111212121221122221222221121211111112212111122221121211111111111111111111111111", "positions_angstrom": [[3.792, 8.636, 7.419], [7.759, 6.128, 5.686], [9.504, 0.989, 9.099], [5.354, 9.962, 11.761], [10.467, 8.696, 8.619], [0.352, 0.774, 11.764], [2.529, 9.743, 5.49], [4.149, 4.838, 9.566], [0.84, 8.974, 7.293], [9.607, 7.373, 8.617], [9.82, 1.981, 7.821], [0.315, 0.647, 5.801], [0.958, 8.503, 9.9], [5.934, 2.507, 5.395], [5.158, 8.145, 8.16], [5.673, 0.425, 13.02], [8.306, 3.316, 11.406], [3.184, 1.165, 8.832], [1.284, 9.795, 16.251], [5.305, 6.587, 7.778], [4.01, 3.398, 10.339], [7.894, 6.068, 7.297], [6.161, 5.737, 12.686], [7.062, 10.428, 5.349], [7.068, 3.458, 8.958], [6.581, 5.103, 5.237], [7.075, 1.338, 7.547], [5.059, 8.904, 5.112], [7.426, 7.683, 5.277], [5.066, 8.444, 9.721], [3.175, 8.562, 11.593], [5.332, 2.426, 10.176], [7.584, 4.259, 10.299], [0.003, 4.905, 5.824], [1.467, 10.311, 6.574], [2.9, 5.617, 5.619], [6.392, 8.9, 7.417], [5.436, 4.038, 5.703], [6.138, 4.862, 14.031], [4.659, 6.383, 12.599], [8.15, 1.183, 10.04], [0.161, 3.307, 5.671], [8.515, 2.015, 5.498], [6.506, 5.079, 11.214], [1.457, 1.812, 12.338], [0.252, 1.068, 10.163], [2.814, 2.558, 9.597], [8.14, 1.73, 11.61], [6.043, 2.152, 8.647], [7.073, 1.446, 5.929], [10.377, 5.223, 7.423], [4.625, 1.343, 8.127], [3.629, 8.592, 5.783], [8.744, 5.207, 9.675], [6.535, 8.962, 5.778], [9.963, 1.967, 6.201], [4.356, 5.309, 8.042], [3.706, 3.652, 11.898], [9.2, 5.596, 5.103], [2.678, 10.133, 17.022], [3.361, 10.498, 9.945], [4.244, 9.397, 10.751], [9.435, 9.939, 8.666], [1.372, 5.433, 5.151], [4.016, 4.548, 5.032], [2.956, 5.472, 7.244], [5.168, 4.098, 7.318], [2.117, 0.875, 7.648], [9.411, 1.12, 12.396], [3.246, 7.139, 5.211], [9.157, 5.873, 8.276], [6.866, 1.376, 12.501], [4.275, 7.543, 23.968], [7.929, 1.106, 19.698], [0.777, 10.357, 23.924], [5.913, 9.091, 16.042], [3.012, 1.078, 17.605], [0.777, 3.738, 22.434], [4.277, 8.989, 22.446], [5.742, 7.345, 15.392], [6.029, 5.152, 21.952], [2.603, 5.09, 19.682], [7.783, 3.997, 20.312], [4.245, 6.403, 20.261], [4.276, 3.737, 22.436], [6.034, 10.172, 14.396], [9.414, 4.153, 17.977], [6.029, 10.402, 21.962], [0.776, 5.103, 23.908], [7.774, 10.357, 23.923], [7.779, 5.104, 23.909], [2.527, 5.151, 21.953], [3.849, 9.196, 16.33], [10.304, 7.522, 16.302], [2.438, 0.155, 19.902], [7.774, 2.299, 23.964], [8.934, 0.887, 16.685], [7.774, 7.544, 23.967], [5.918, 1.098, 17.932], [6.026, 6.399, 23.539], [6.006, 0.086, 19.727], [4.275, 2.297, 23.967], [0.777, 8.991, 22.449], [2.604, 4.024, 16.05], [5.728, 5.403, 15.991], [2.527, 2.623, 22.151], [9.527, 7.876, 22.157], [7.776, 8.99, 22.447], [9.525, 10.403, 21.967], [5.953, 5.169, 19.747], [6.026, 7.876, 22.156], [2.526, 10.404, 21.964], [9.526, 6.398, 23.539], [9.525, 1.156, 23.548], [2.526, 6.399, 23.539], [2.248, 4.307, 13.826], [9.339, 5.114, 19.764], [0.776, 2.299, 23.963], [9.753, 0.112, 19.931], [6.026, 1.152, 23.545], [7.487, 6.551, 19.802], [9.656, 9.629, 16.301], [9.394, 6.663, 18.387], [4.325, 9.206, 20.326], [0.736, 4.51, 20.225], [7.222, 6.994, 12.829], [4.274, 1.228, 19.932], [9.526, 2.624, 22.153], [4.28, 10.355, 23.92], [4.582, 3.66, 16.33], [4.278, 5.103, 23.909], [2.531, 6.595, 18.296], [0.824, 9.336, 20.438], [0.801, 1.272, 19.624], [4.162, 7.747, 18.849], [9.527, 5.151, 21.951], [6.025, 2.624, 22.152], [7.775, 3.738, 22.434], [2.527, 7.877, 22.156], [4.25, 3.872, 20.171], [4.434, 2.569, 18.316], [2.526, 1.154, 23.546], [7.761, 9.153, 20.269], [0.776, 7.543, 23.968], [3.445, 5.842, 15.366], [7.68, 5.318, 16.445], [6.124, 3.702, 18.372], [9.56, 5.717, 16.594], [9.35, 5.892, 14.577], [0.882, 5.146, 16.305], [9.031, 9.017, 14.419], [9.505, 9.289, 18.413], [10.033, 7.411, 12.142], [2.445, 2.237, 15.095], [5.38, 6.268, 17.97], [0.812, 9.832, 12.269], [2.686, 3.774, 18.112], [2.946, 6.008, 13.251], [2.588, 9.237, 18.425], [1.941, 6.187, 11.673], [7.81, 8.556, 16.766], [8.894, 7.367, 13.582], [7.949, 8.084, 18.68], [5.998, 8.877, 18.387], [1.967, 7.511, 13.844], [4.326, 1.317, 13.256], [2.863, 2.488, 13.292], [1.928, 7.364, 16.169], [1.336, 8.068, 11.683], [7.892, 2.374, 17.937]]}, "structure_after_r2SCAN": {"cell_angstrom": [10.5, 10.5, 29.0], "elements": "O Si Si O Si Si O O O O O O O O Si Si O Si O O Si O Si O O O O O O O O O Si Si Si Si O Si O O O O O O O O O Si Si Si O O Si O Si Si Si O O Si O Si O O O O O O O O Si O O O O Hf O Hf Hf O O Hf O O Hf O O O O O O O O O Hf O O O O Hf Hf O Hf Hf Hf O O Hf O Hf O O Hf Hf Hf O Hf O Hf Hf O Hf O O O O O O O O O O O O Hf O O Hf O O Hf Hf O O O O O Ta O O O O O O O O O Ta O O O Ta Ta O O O Ta Y Ta Y", "tags": "00111101010010011110101010000111100000111001111110000100010111100000100121211221211121122222111212121221122221222221121211111112212111122221121211111111111111111111111111", "positions_angstrom": [[3.792, 8.636, 7.419], [7.759, 6.128, 5.686], [9.475, 0.974, 9.072], [5.388, 10.012, 11.684], [10.436, 8.714, 8.592], [0.337, 0.761, 11.723], [2.529, 9.743, 5.49], [4.133, 4.862, 9.56], [0.84, 8.974, 7.293], [9.609, 7.373, 8.619], [9.82, 1.981, 7.821], [0.315, 0.647, 5.801], [0.957, 8.603, 9.85], [5.934, 2.507, 5.395], [5.158, 8.145, 8.16], [5.668, 0.499, 12.926], [8.331, 3.346, 11.368], [3.18, 1.176, 8.826], [1.255, 9.943, 15.954], [5.305, 6.587, 7.778], [4.003, 3.426, 10.319], [7.894, 6.068, 7.297], [6.14, 5.783, 12.546], [7.062, 10.428, 5.349], [7.085, 3.448, 8.924], [6.581, 5.103, 5.237], [7.075, 1.338, 7.547], [5.059, 8.904, 5.112], [7.426, 7.683, 5.277], [5.063, 8.441, 9.716], [3.184, 8.598, 11.582], [5.327, 2.47, 10.156], [7.595, 4.259, 10.251], [0.003, 4.905, 5.824], [1.467, 10.311, 6.574], [2.9, 5.617, 5.619], [6.392, 8.9, 7.417], [5.436, 4.038, 5.703], [6.149, 4.907, 13.888], [4.63, 6.392, 12.433], [8.143, 1.184, 10.033], [0.161, 3.307, 5.671], [8.515, 2.015, 5.498], [6.485, 5.076, 11.109], [1.454, 1.826, 12.212], [0.231, 1.009, 10.122], [2.813, 2.572, 9.588], [8.153, 1.768, 11.583], [6.034, 2.165, 8.629], [7.073, 1.446, 5.929], [10.377, 5.223, 7.423], [4.625, 1.343, 8.127], [3.629, 8.592, 5.783], [8.767, 5.202, 9.665], [6.535, 8.962, 5.778], [9.963, 1.967, 6.201], [4.356, 5.309, 8.042], [3.686, 3.736, 11.874], [9.2, 5.596, 5.103], [2.641, 10.239, 16.755], [3.355, 10.512, 9.932], [4.248, 9.416, 10.725], [9.377, 9.936, 8.604], [1.372, 5.433, 5.151], [4.016, 4.548, 5.032], [2.956, 5.472, 7.244], [5.168, 4.098, 7.318], [2.117, 0.875, 7.648], [9.416, 1.156, 12.375], [3.246, 7.139, 5.211], [9.157, 5.873, 8.276], [6.856, 1.47, 12.454], [4.258, 7.747, 23.669], [7.93, 1.281, 19.382], [0.761, 10.561, 23.624], [5.872, 9.084, 15.837], [3.025, 1.161, 17.38], [0.76, 3.941, 22.134], [4.261, 9.193, 22.147], [5.709, 7.367, 15.135], [6.012, 5.356, 21.653], [2.583, 5.245, 19.422], [7.74, 4.179, 20.006], [4.228, 6.586, 20.005], [4.26, 3.94, 22.136], [6.048, 10.262, 14.293], [9.398, 4.308, 17.712], [6.012, 10.606, 21.663], [0.76, 5.306, 23.609], [7.758, 10.56, 23.624], [7.762, 5.308, 23.609], [2.51, 5.355, 21.653], [3.796, 9.249, 16.096], [10.28, 7.682, 16.008], [2.428, 0.326, 19.592], [7.758, 2.503, 23.665], [8.935, 1.034, 16.411], [7.758, 7.747, 23.668], [5.914, 1.296, 17.685], [6.009, 6.603, 23.239], [5.998, 0.262, 19.443], [4.258, 2.501, 23.667], [0.76, 9.194, 22.15], [2.514, 4.117, 15.862], [5.69, 5.445, 15.83], [2.511, 2.826, 21.852], [9.51, 8.08, 21.858], [7.76, 9.194, 22.148], [9.509, 10.606, 21.668], [5.941, 5.354, 19.454], [6.009, 8.08, 21.856], [2.509, 10.607, 21.665], [9.509, 6.601, 23.239], [9.508, 1.359, 23.248], [2.51, 6.602, 23.239], [2.133, 4.32, 13.679], [9.323, 5.276, 19.48], [0.76, 2.503, 23.664], [9.749, 0.29, 19.624], [6.009, 1.355, 23.246], [7.476, 6.719, 19.498], [9.632, 9.781, 15.993], [9.429, 6.84, 18.14], [4.292, 9.399, 20.024], [0.719, 4.662, 19.952], [7.163, 7.071, 12.62], [4.27, 1.412, 19.679], [9.509, 2.828, 21.854], [4.264, 10.559, 23.621], [4.484, 3.695, 16.051], [4.261, 5.306, 23.61], [2.501, 6.724, 18.042], [0.803, 9.519, 20.137], [0.791, 1.441, 19.303], [4.11, 7.911, 18.598], [9.511, 5.355, 21.652], [6.008, 2.827, 21.853], [7.759, 3.942, 22.135], [2.51, 8.081, 21.857], [4.271, 4.052, 19.881], [4.429, 2.726, 18.058], [2.51, 1.357, 23.247], [7.748, 9.335, 19.982], [0.76, 7.747, 23.668], [3.41, 5.896, 15.148], [7.648, 5.503, 16.256], [6.093, 3.941, 17.985], [9.531, 5.882, 16.346], [9.307, 5.978, 14.35], [0.846, 5.293, 16.096], [8.957, 9.128, 14.146], [9.499, 9.452, 18.109], [9.998, 7.458, 11.944], [2.308, 2.278, 14.981], [5.32, 6.448, 17.709], [0.804, 9.84, 12.271], [2.647, 3.886, 17.897], [2.915, 5.954, 13.036], [2.498, 9.35, 18.152], [1.939, 6.214, 11.451], [7.802, 8.654, 16.496], [8.835, 7.454, 13.359], [7.962, 8.255, 18.404], [5.983, 9.04, 18.111], [1.901, 7.468, 13.631], [4.298, 1.345, 13.166], [2.818, 2.493, 13.211], [1.91, 7.478, 15.916], [1.335, 8.089, 11.611], [7.876, 2.545, 17.618]]}, "run_times": ["melt and quench of 2 cells with the learned potential PET-MAD, 64 runs (170 atoms): 2,291 to 6,774 s each on 4 vCPUs (AMD EPYC, Intel Xeon).", "r²SCAN relaxation, 128 runs (170 atoms): 118 to 1,296 s each on 16 vCPUs (AMD EPYC, Intel Xeon).", "HSE06 single point, 4 runs (170 atoms): 442 to 1,157 s each on 16 vCPUs (AMD EPYC)."]}